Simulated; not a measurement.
{"formula": "NiMn3O8", "space_group": "R-3m", "property": "band gap", "method": {"name": "HSE06, without phonons or spin–orbit coupling", "program": "dft", "known_error": "In our tests on 44 magnetic insulators of 3d metals, HSE06 missed the measured gap, mostly an edge of absorption, by 0.7 eV on average, and was usually too wide."}, "notes": ["Whether the gap is direct is judged in the zone of the magnetic cell, which is twice as large as the crystal's primitive cell and folds its bands.", "If this gap lies between the filled and the empty d levels of Ni, HSE06 may overstate it, since in pyrite it sets such levels over 1 eV farther apart than GW does (Zhang and Jiang, 2021, Front. Chem. 9, 747972).", "Excitations within a partly filled d shell can absorb light far below this gap.", "The remaining notes are on the crystal's structure and ground state.", "r²SCAN+U can choose the wrong magnetic order, or give one to a crystal that really has none."], "values": {"band_gap_eV": 2.79, "gap_type": "indirect", "least_direct_gap_eV": 2.9, "sizes_of_the_largest_moments_within_atomic_spheres_μB": {"Mn": 2.69}}, "structure": {"cell": {"a": 5.706, "c": 13.668}, "sites": [["Ni", "3a", 0, 0, 0], ["Mn", "9d", 0.5, 0, 0.5], ["O", "6c", 0, 0, 0.2373], ["O", "18h", 0.1468, 0.8532, 0.0866]], "relaxed_in": "r²SCAN+U (U = 2.4 eV on Ni and 1.7 eV on Mn)", "starting_structure": "a calculated one from the Alexandria database"}, "ground_state": {"method": "r²SCAN+U", "program": "dft", "energy_above_hull_meV_per_atom": 122, "band_gap_eV": 1.68, "magnetic_order": "antiferromagnetic"}, "notes_on_the_results": {"notes": ["The remaining notes are on the crystal's structure and ground state.", "Another structure of this formula, one from the Materials Project in space group R-3m too but with its atoms arranged differently, lies 9 meV per atom below the crystal."]}, "run_times": {"this_property": ["HSE06 single point with band energies (24 atoms, 32 k-points, bands at 2 k-points, spin-polarised): 2.0 min on 16 vCPUs (AMD EPYC)."]}}